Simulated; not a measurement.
{"formula": "MgSe2O5", "space_group": "Pbcn", "property": "point defect", "of": {"defect": "Cl on O's site", "site": ["O", "4c", 0, 0.4315, 0.25]}, "method": {"name": "HSE06 supercell at one k-point, with the atoms held where r²SCAN left them after a search in PBEsol, and corrected for its size", "program": "VASP 6.6.1, with our DFT code for the band gap and the permittivities, and pydefect 0.10.1 for the correction", "known_error": "Twenty donors' levels were 0.13 eV from measured ones on average, but the eight deeper than 0.1 eV were 0.3 off and the worst 1.2."}, "notes": ["A charge more negative than −1 would be unusual for this defect, and isn't counted. Its last electrons may be trapped on the host's atoms beside it.", "Only the nearest neighbours are listed, so longer bonds may be left out.", "The remaining notes are on the crystal's structure and ground state.", "The gap in r²SCAN is typically 20 to 30% too narrow, by our tests."], "caution": "Some of these results are doubtful; see the notes after them.", "structure": {"cell": {"a": 6.825, "b": 10.39, "c": 6.044}, "sites": [["Mg", "4c", 0, 0.0601, 0.25], ["Se", "8d", 0.1329, 0.3456, 0.0304], ["O", "4c", 0, 0.4315, 0.25], ["O", "8d", 0.1576, 0.0679, 0.5477], ["O", "8d", 0.1912, 0.2086, 0.1572]], "relaxed_in": "r²SCAN", "starting_structure": "a calculated one from the Materials Project"}, "values": {"host_band_gap_eV": 4.4, "stable_charges": [1, 0, -1], "further_charges_may_be_stable": true, "transition_levels": [{"charges": "+1/0", "above_valence_band_eV": 2.52, "below_conduction_band_eV": 1.87}, {"charges": "0/-1", "above_valence_band_eV": 2.6, "below_conduction_band_eV": 1.79}]}, "ground_state": {"method": "r²SCAN", "program": "our DFT code", "energy_above_hull_meV_per_atom": 0, "magnetic_order": "none"}, "notes_on_the_results": {"notes": ["Charges from +1 to −3 were calculated, in a supercell of 128 atoms whose images lie 12.4 Å apart. There, at one mean-value k-point, away from Γ, VASP relaxed 22 defect structures with PBEsol, and then, with r²SCAN, the best at each charge that the defect held. A relaxation stops, often at its first step in the second functional, once it is predicted to gain under 4 meV more in the first or 8 meV in the second, and that gain is counted. One that runs out of steps may have up to 50 meV left. The size correction (after Kumagai and Oba) uses a static permittivity of 6.8 to 11.4 by axis. Of three sites it is on the one that is lowest at a charge of +1, by 0.06 and 0.47 eV in PBEsol. Its other charges were started only there, and on another site its levels may differ.", "VASP then ran HSE06 on five of the defect's structures and on the perfect cell, with the atoms held. Those are the states that were stable in r²SCAN or might become so, and the hybrid hasn't tested any other charge. The valence-band top is the perfect cell's highest level, moved by r²SCAN's step from its k-point to the true top, and the gap of 4.4 eV is HSE06's by our DFT code.", "The study in r²SCAN has these doubts. At a charge of −3, but for the move of the conduction-band bottom to HSE06's, electrons are bound hardly more deeply than in the perfect crystal, if at all, and may lie on the host. So that charge isn't counted. Whether a charge more negative than −1 is stable isn't known, since that turns on an energy that this method can't give. The hybrid ran only on its structures, so a level beside a charge of −3 isn't settled here either.", "As the Fermi level rises through the gap, the defect's charge seems to go from +1 to 0, then −1, then −3. (+1/0) lies 2.52 eV above the valence-band top and 1.87 eV below the conduction-band bottom. (0/−1) lies 2.60 eV above the valence-band top and 1.79 eV below the conduction-band bottom. (−1/−3) isn't settled, and came out 3.84 eV above the valence-band top and 0.55 eV below the conduction-band bottom. It takes more than one electron at once (negative U), and there the charge −2 lies 0.21 eV higher.", "Counting from the valence-band top, the study from r²SCAN's energies, in the same gap, has (+1/0) at 2.47 eV; (0/−1) at 2.56 eV; (−1/−3) at 3.76 eV. Not all of that study's levels are settled.", "At a charge of +1, it has 4 Se at 2.43 to 2.93 Å and 2 O at 2.86 Å, where O had 4 Se at 1.84 to 3.01 Å and 2 O at 2.64 Å, and lies 0.3 Å off the site. At a charge of 0, with one unpaired electron and 55% of the atoms' spin on one Se, it has 1 Se at 2.28 Å, where O had 2 Se at 1.84 Å (of which 1 Se is now 2.86 Å away), and lies 0.3 Å off the site, and one Se atom has moved 0.9 Å away from the defect's site. At a charge of −1, it has 1 Se at 2.23 Å, where O had 2 Se at 1.84 Å (of which 1 Se is now 3.00 Å away), and lies 0.3 Å off the site, and one Se atom has moved 1.2 Å away from the defect's site. At a charge of −3, it has 3 Se at 2.47 to 2.96 Å, 1 Mg at 2.73 Å and 4 O at 2.80 to 2.96 Å, where O had 3 Se at 1.84 to 3.01 Å and 1 O at 2.64 Å (of which 1 Se is now 3.15 Å away), and lies 1.0 Å off the site, and one Se atom has moved 1.0 Å away from the defect's site.", "At a charge of −2, HSE06 leaves a force of 0.8 eV/Å, net of any in the perfect cell, on an atom of a localised state that misses being stable by 0.21 eV, so that state might gain up to some tenths of an eV by relaxing.", "The charge 0 is stable by only 0.04 eV, which is within this method's error, so it may not be stable at all. HSE06 often makes so wide a gap too narrow, by a few tenths of an eV or, in the widest, by over 2 eV, so levels may lie further from one edge or both than is given, and one just inside the true gap may be missed."]}, "run_times": {"this_property": ["Our DFT code, r²SCAN single point (32 atoms, 24 k-points): 16 s on 4 vCPUs (AMD EPYC).", "Our DFT code, HSE06 single point with band energies (32 atoms, 18 k-points, bands at 1 k-point): 92 s on 16 vCPUs (AMD EPYC).", "Our DFT code, r²SCAN single point with band energies (32 atoms, 75 k-points, bands at 4 k-points): 11 s on 16 vCPUs (AMD EPYC).", "Our DFT code, r²SCAN DFPT Γ-point phonons, permittivity and Born charges with their ground state (32 atoms, 24 k-points, further k-points of its own for the field's response): 2.1 min on 16 vCPUs (AMD EPYC).", "pydefect, finite-size charge corrections, 27 runs: 2 to 3 s each on 4 vCPUs (AMD EPYC), summing to 64 s.", "Its runs, timed or not, include those on the perfect crystal, and the semilocal search for the defect's structures."]}}